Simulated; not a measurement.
{"formula": "Ra2SrSe3", "space_group": "P-3m1", "property": "point defect", "of": {"defect": "F on Se's site", "site": ["Se", "2d", "1/3", "2/3", 0.8514]}, "method": {"name": "HSE06 supercell at one k-point, with the atoms held where r²SCAN+rVV10 left them after a search in PBEsol, and corrected for its size", "program": "VASP 6.6.1, with our DFT code for the band gap and the permittivities, and pydefect 0.10.1 for the correction", "known_error": "Twenty donors' levels were 0.13 eV from measured ones on average, but the eight deeper than 0.1 eV were 0.3 off and the worst 1.2."}, "notes": ["Charges from +1 to −1 were calculated, in a supercell of 54 atoms whose images lie 14.0 Å apart. There, at one mean-value k-point, away from Γ, VASP relaxed eleven defect structures with PBEsol, and then, with r²SCAN+rVV10, the best at each charge that the defect held. A relaxation stops, often at its first step in the second functional, once it is predicted to gain under 4 meV more in the first or 8 meV in the second, and that gain is counted. One that runs out of steps may have up to 50 meV left. The size correction (after Kumagai and Oba) uses a static permittivity of 11.4 to 11.6 by axis. Of two sites it is on the one that is lowest at a charge of +1, by 0.24 eV in PBEsol. Its other charges were started only there, and on another site its levels may differ.", "Only the nearest neighbours are listed, so longer bonds may be left out.", "The remaining notes are on the crystal's structure and ground state.", "Nearly all the compounds of Ra from which the hull is built are copies of like elements' compounds, so a missing competing phase is likelier than usual.", "The gap in r²SCAN+rVV10 is typically 20 to 30% too narrow, by our tests.", "With spin–orbit coupling a gap in r²SCAN+rVV10 is usually too narrow, so it needn't be nearer the real one than the gap without."], "caution": "Some of these results are doubtful; see the notes after them.", "structure": {"cell": {"a": 4.67, "c": 11.512}, "sites": [["Ra", "2d", "1/3", "2/3", 0.3243], ["Sr", "1a", 0, 0, 0], ["Se", "1b", 0, 0, 0.5], ["Se", "2d", "1/3", "2/3", 0.8514]], "relaxed_in": "r²SCAN+rVV10", "starting_structure": "a guess, made by putting other elements into another crystal's structure, with its cell estimated from like compounds, by learned potentials and a fit to DFT's volumes"}, "values": {"host_band_gap_eV": 2.96, "stable_charges": [1, 0], "transition_levels": [{"charges": "+1/0", "above_valence_band_eV": 2.92, "below_conduction_band_eV": 0.04, "kind": "shallow donor"}]}, "ground_state": {"method": "r²SCAN+rVV10", "program": "our DFT code", "energy_above_hull_meV_per_atom": 22, "magnetic_order": "none"}, "notes_on_the_results": {"notes": ["VASP then ran HSE06 on two of the defect's structures and on the perfect cell, with the atoms held. Those are the states that were stable in r²SCAN or might become so, and the hybrid hasn't tested any other charge. The valence-band top is the perfect cell's highest level, moved by r²SCAN's step from its k-point to the true top, and the gap of 3.0 eV is HSE06's by our DFT code. These values leave out spin–orbit coupling, which narrows the ground state's gap by 0.14 eV.", "As the Fermi level rises through the gap, the defect's charge goes from +1 to 0. (+1/0) is shallow: no deeper state of its electron was found, and a hydrogen-like model with a calculated band mass of 0.42 free-electron masses binds it by roughly 0.043 eV. No negative state was found to be stable in the gap.", "Counting from the valence-band top, the study from r²SCAN+rVV10's energies, in the same gap, has (+1/0) shallow, about 0.043 eV from the conduction-band bottom by a hydrogen-like model.", "At a charge of +1, it has 3 Ra at 2.74 Å, where Se had 3 Sr at 3.19 Å and 3 Ra at 3.37 Å (of which 3 Sr are now 4.14 Å away), and lies 1.1 Å off the site.", "In HSE06 some of the charge is in a band at a charge of 0, so that state is left out.", "At a charge of −1 the extra electrons spread widely from each of the search's usual starting structures that settled in PBEsol, whose conduction band lies too low. So four distorted starting structures were relaxed again at a k-point where that band lies 0.29 eV higher. None gave a settled structure with those electrons localised in the gap. A DX centre isn't ruled out.", "These further numbers aren't settled. A state at a charge of 0 isn't counted, since some of the charge is in a band. If it is counted, then by HSE06's own states, at +1 and 0, (+1/0) lies 0.08 eV inside the conduction band. The energy of so spread an electron depends on the cell. At its one k-point, the perfect crystal's lowest empty level lies 0.26 eV above the conduction-band bottom, and the electron gains up to 0.07 eV by exchange with itself.", "A shallow level's depth isn't the hybrid's own, since the model takes its mass and permittivity from the study in r²SCAN. HSE06 often makes so wide a gap too narrow, by a few tenths of an eV or, in the widest, by over 2 eV, so levels may lie further from one edge or both than is given, and one just inside the true gap may be missed."]}, "run_times": {"this_property": ["Our DFT code, r²SCAN single point, 2 runs (6 atoms): 9 s (50 k-points) and 15 s (243 k-points) on 4 vCPUs (Intel Xeon).", "Our DFT code, r²SCAN single point with band energies, 3 runs (6 atoms): from 8 s (72 k-points, bands at 4 k-points) to 17 s (50 k-points, bands at 52 k-points) on 4 vCPUs (Intel Xeon), summing to 38 s.", "Our DFT code, HSE06 single point with band energies (6 atoms, 50 k-points, bands at 1 k-point): 1.7 min on 16 vCPUs (Intel Xeon).", "Our DFT code, r²SCAN DFPT Γ-point phonons, permittivity and Born charges with their ground state (6 atoms, 72 k-points, 72-point k-mesh for the field's response in a reduced basis, 400-point k-mesh for the sum of the electric susceptibility): 3.1 min on 16 vCPUs (Intel Xeon).", "pydefect, finite-size charge corrections, 11 runs: 2 to 3 s each on 4 vCPUs (AMD EPYC), summing to 32 s.", "Its runs, timed or not, include those on the perfect crystal, and the semilocal search for the defect's structures."]}}